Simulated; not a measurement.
{"formula": "Sm2MgGe2", "space_group": "P4/mbm", "property": "Bader charges", "method": {"name": "r²SCAN, with Bader's analysis of the density", "program": "our DFT code", "known_error": "In our tests on ten compounds of lanthanides with 4f in the core, our DFT code's charge on the lanthanide was 0.03 to 0.08 e higher than VASP's, and no other element's differed by more."}, "notes": ["A Bader charge is not an oxidation state: in a salt it's usually smaller, and in an alloy it also counts how the atoms share the space.", "Our own script averages the atoms' charges, and gives any maximum of the density on a bond between two like atoms of a non-metal or metalloid to those atoms.", "Electrons between the atoms, as in an electride, count as an atom's unless the density has a maximum there.", "The remaining notes are on the crystal's structure and ground state.", "Sm is calculated as trivalent, with its 4f electrons held in the core, so their moment and levels are left out. Its PAW file is pslibrary's, regenerated with an added f projector that was set by agreement with VASP."], "structure": {"cell": {"a": 7.378, "c": 4.324}, "sites": [["Sm", "4g", 0.1785, 0.6785, 0], ["Mg", "2b", 0, 0, 0.5], ["Ge", "4h", 0.3791, 0.8791, 0.5]], "relaxed_in": "r²SCAN", "starting_structure": "a calculated one from the Materials Project"}, "values": {"mean_charges_e": {"Sm": 1.33, "Mg": 0.94, "Ge": -1.8}, "mean_basin_volumes_Å3": {"Sm": 21.2, "Mg": 13.5, "Ge": 30.9}}, "ground_state": {"method": "r²SCAN", "program": "our DFT code", "energy_above_hull_meV_per_atom": 0, "magnetic_order_without_4f_moments": "none"}, "run_times": {"this_property": ["Our DFT code, r²SCAN single point with Bader charges (10 atoms, 384 k-points): 24 s on 4 vCPUs (AMD EPYC)."]}}